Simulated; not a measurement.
{"formula": "HgInAsSe", "space_group": "R3m", "property": "surface energy and work function", "of": {"face": "(0 0 0 1)", "terminations": ["half a plane of Hg, with As at 2.57 Å beneath it as cut", "half a plane of Hg, with Se at 1.08 Å beneath it as cut"]}, "method": {"name": "r²SCAN+rVV10 on a slab", "program": "dft", "known_error": "In our r²SCAN tests, work functions were 0.2 eV too low on average and up to 0.7 (37 faces of 16 crystals), and five elements' mean surface energies within 21% of measurement; compounds' are untested."}, "notes": ["The surface stress is rough: in our test on one face of a metal, it went from 0.8 to 1.9 N/m with the mesh and the thickness.", "The cut leaves half of one plane on each side, and a face that ends in a whole plane can have very different values.", "The cut breaks 9.3 Hg–Se (2.71 Å) and 3.1 Hg–As (2.57 Å) bonds per nm², for the two new faces together.", "The slab's two sides differ, so its energy and stress are their means, and any pair of numbers is in the order of the terminations.", "The slab is bare and stoichiometric. A learned potential (PET-OMat) chose its cut and starting positions, from which r²SCAN+rVV10 relaxed it, with its middle held. A reconstruction may have been missed, and no other thickness was tried.", "The values leave out spin–orbit coupling."], "caution": "Some of these results are doubtful; see the notes after them.", "values": {"mean_surface_energy_J_per_m2": 0.79, "work_function_eV": [4.59, 5.51], "mean_tensile_surface_stress_averaged_over_directions_N_per_m": 0.7, "outer_atoms_move_out_from_slab_middle_A": [{"Hg": -0.95}, {"Hg": -0.97}]}, "structure": {"cell": {"a": 4.311, "c": 21.274}, "sites": [["Hg", "3a", 0, 0, 0], ["In", "3a", 0, 0, 0.4926], ["As", "3a", 0, 0, 0.1207], ["Se", "3a", 0, 0, 0.6159]], "relaxed_in": "r²SCAN+rVV10", "starting_structure": "a calculated one, made by putting other elements into a structure from the Materials Project or the Crystallography Open Database and relaxing it with the learned potential PET-OMat", "slab": {"atoms": 16, "thickness_A": 14.2, "surface_cell": {"a": 4.31, "b": 7.47, "gamma": 90.0}}}, "ground_state": {"method": "r²SCAN+rVV10", "program": "dft", "energy_above_hull_meV_per_atom": 24, "magnetic_order": "none"}, "notes_on_the_results": {"notes": ["Relaxing forms new Hg–As bonds of 2.86 Å in place of severed ones.", "It moves Hg atoms by up to 2.6 Å, so the values are of a face that has rearranged, and may no longer end as it was cut.", "Another cut of this face gives 0.95 J/m², as the mean of its two sides.", "The remaining notes are on the crystal's structure and ground state.", "The ground state's bands, in r²SCAN+rVV10, touch or overlap only slightly, and that functional can close a real gap."]}, "run_times": {"this_property": ["The learned potential PET-OMat, first guess at the structure, which DFT may not use (4 atoms): 7 s on 4 vCPUs (AMD EPYC).", "The learned potential PET-OMat, screening and relaxations of candidate slabs, 3 runs (at most 112 atoms): from 46 s (1 face) to 3.4 min (12 faces) on 16 vCPUs (AMD EPYC), summing to 5.0 min.", "r²SCAN+rVV10 relaxation in a fixed cell, 5 runs (cell with vacuum): from 40 s (16 atoms, 45 k-points, 5 steps) to 3.5 min (32 atoms, 25 k-points, 11 steps) on 16 vCPUs (AMD EPYC), summing to 8.2 min.", "r²SCAN+rVV10 single point, 7 runs: from 43 s (16 atoms, 104 k-points, cell with vacuum) to 2.0 min (32 atoms, 56 k-points, cell with vacuum) on 16 vCPUs (AMD EPYC), summing to 7.5 min.", "r²SCAN+rVV10 single point, 2 runs (4 atoms): 66 s (1,872 k-points) and 4.0 min (1,984 k-points) on 4 vCPUs (AMD EPYC).", "r²SCAN+rVV10 single point with band energies, 2 runs (bands at 20 k-points, cell with vacuum): 1.7 min (28 atoms, 64 k-points) and 2.8 min (32 atoms, 56 k-points) on 16 vCPUs (AMD EPYC).", "Together these used 7.1 vCPU-hours.", "These runs were for 5 cuts of its faces together."]}}